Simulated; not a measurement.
{"formula": "WIr", "space_group": "Pmma", "property": "orbital make-up of the electronic states", "method": {"name": "r²SCAN, with Löwdin's projections of the states", "program": "our DFT code", "known_error": "In our tests on 61 crystals, our DFT code and VASP agreed within 0.05 eV on a centre and 1 point on a share nine times in ten, but another choice of orbitals often changes a share by 10 to 60% of itself, and typically moves a centre by 0.1 eV, or by 0.3 for an early metal's d and 0.7 for a metal's p."}, "notes": ["Our DFT code projects the states on free atoms' orbitals, made orthogonal by Löwdin's method, and our own script averages over energy, so counts and shares are approximate.", "A shell's centre is the mean energy of the middle 80% of its filled states, over all its element's atoms, and its marks are the means around their 10% and 90% points. Its count includes its share of the bonds, so a formally empty shell has one too.", "Energies are from the Fermi level, and states are counted down to −12 eV, or −17 for W 5d. A shell may have gaps between its marks, so its centre is a mean and needn't be a level. Weight in a distant band can pull a mark far out, and the centre too.", "Densities of states are of both spins, and are converged to about 5%, except beside narrow peaks and in dips. Those at the Fermi level are averaged over about 0.1 eV, so beside a steep edge they take in its tail.", "The rest of the states lies in shells that aren't named, such as most elements' outer s, or in no orbital, as between the atoms. Most metals' empty p shells aren't projected on, so their neighbours' counts and shares take in part of that weight.", "These states are calculated without spin–orbit coupling, which would split Ir 5d and W 5d."], "structure": {"cell": {"a": 4.456, "b": 2.766, "c": 4.827}, "sites": [["W", "2e", 0.25, 0, 0.1724], ["Ir", "2f", 0.25, 0.5, 0.6768]], "relaxed_in": "r²SCAN", "starting_structure": "a measured one from the Crystallography Open Database"}, "values": {"filled_shells": {"W 5d": {"electrons_per_atom": 4.9, "centre_eV": -3.0, "lower_mark_eV": -6.2, "upper_mark_eV": -0.6}, "Ir 5d": {"electrons_per_atom": 7.8, "centre_eV": -3.61, "lower_mark_eV": -6.1, "upper_mark_eV": -1.2}}, "states_at_the_fermi_level_per_eV_per_atom": 0.59, "mean_states_per_eV_per_atom_in_ranges_from_the_fermi_level": {"−1.5 to 0 eV": 1.0, "−0.3 to 0 eV": 0.69, "0 to 0.3 eV": 0.5, "0 to 1.5 eV": 0.46}, "shares_at_the_fermi_level_percent": {"W 5d": 54, "Ir 5d": 32, "the rest": 14}, "states_at_the_fermi_level_per_eV_per_atom_of_its_element": {"W 5d": 0.64, "Ir 5d": 0.38}}, "ground_state": {"method": "r²SCAN", "program": "our DFT code", "energy_above_hull_meV_per_atom": 0, "magnetic_order": "none"}, "notes_on_the_results": {"notes": ["Within 1.5 eV of the Fermi level the density of states, per eV and atom and averaged over about 0.1 eV, is highest (1.25) at −1.25 eV. Within 1.5 eV of the Fermi level it is lowest (0.37) at +0.80 eV."]}, "run_times": {"this_property": ["Our DFT code, r²SCAN single point with density of states (4 atoms, 832 k-points, 5,040-point k-mesh for the density of states): 52 s on 4 vCPUs (Intel Xeon)."]}}